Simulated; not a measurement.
{"series": "H that takes the H off one passivated site (at H132, a dangling bond on Si, backed by three Si (a centre of the Pb family)) in a stack of SiO₂ on Si(001), by that H", "what_changes": "that H", "about": "These values are gathered from the members' own records, and the series may have further members that aren't given here. A pair of members is compared in the methods that have both. The methods disagree on it if two put it in opposite orders, each by more than any stated margin, and it's otherwise too close to tell if one is within that margin. Signs are counted likewise. A percentage is null where the mean size is within the margin. Agreement between methods doesn't show that they're right.", "quantities": [{"quantity": "the barrier from the start, in eV", "methods_and_checks": ["Plane-wave PAW DFT, with waves that fade out about a cutoff of 510 eV and end at 561, the one k-point (¼, ¼, ¼) and 0.01 eV of Gaussian smearing. A learned potential proposed each route, and r²SCAN and HSE06 each relaxed its ends and its elastic band, unless a member's note says otherwise. The other hybrids are single points on HSE06's path, and the other functionals on r²SCAN's. Each member has its own lowest route, so the partner atoms can differ, as well as what the series changes. A route has a start and an end. Each is this route's own local minimum, with the reactants or the products side by side, and their lowest form can lie well under it. A site alone was relaxed once from the clean stack's structure, with no search for lower forms. Against 10 measured activation energies of H₂'s reaction with dangling bonds and of the H's loss, with zero-point terms, HSE06 was 0.35 eV off on average (16% of their size). That missed our marks, but beat predicting no change between like cases. The others' mean misses were: HISS 0.36 eV (17%), r²SCAN 0.39 eV (18%). At the Si and Ge of a channel, its barriers counted from H₂ in the gas were on average 0.33 eV too low (21%), and its energies to free an H atom 0.48 eV too high (18%). Some of the measured barriers count from H₂ dissolved in the oxide, which could move that first error by 0.1 eV (6%) either way. Those are all in Si, SiGe, SiC or SiO₂, and no other material's, passivant's or step's energy was checked. For SiO₂ on Si(001), the HSE06 barrier for holes from Si into amorphous SiO₂, as a mean over its interfaces, is 0.74 eV (17%) under the median of 4 laboratories' measurements. For SiO₂ on Si(001), the HSE06 barrier for electrons from the valence edge of Si into amorphous SiO₂, as a mean over its interfaces, is 0.49 eV (12%) under the median of 2 laboratories' measurements."], "members": [{"member": "H in a bond of the channel, with the charge +1", "note": "The step is Si–H + H in a bond of the channel → bare Si + H₂, in a cell of charge +1. In HSE06 and r²SCAN the end's H₂ is stretched, so it is bound to the site and not free. In HSE06 and r²SCAN an atom over 5 Å away moves by over 0.4 Å between the ends, so the energies may include a change in the stack itself.", "HSE06": 1.29, "HISS": 1.56, "r²SCAN": 1.13}, {"member": "H in a bond of the channel, with the charge −1", "note": "The step is Si–H + H in a bond of the channel → bare Si + H₂, in a cell of charge −1. In HSE06 and r²SCAN H260 starts on Si124 alone, and not midway in a bond. In r²SCAN another route's start, with the reactants placed otherwise, lies 0.19 eV under this one's, so the barrier from there is that much higher.", "HSE06": 0.39, "HISS": 0.54, "r²SCAN": 0.31}, {"member": "a proton on an anion", "note": "The step is Si–H + H on an anion → bare Si + H₂, in a cell of charge +1. In HSE06 and r²SCAN the end's H₂ is stretched, so it is bound to the site and not free. In HSE06 and r²SCAN an atom over 5 Å away moves by over 0.4 Å between the ends, so the energies may include a change in the stack itself. In r²SCAN another route's start, with the reactants placed otherwise, lies 0.44 eV under this one's, so the barrier from there is that much higher.", "HSE06": 0.98, "HISS": 1.14, "r²SCAN": 0.81}], "agreement": {"margin": 0.05, "all methods": {"on_each_member's_sign": {"agree": 3, "disagree": 0}, "on_each_pair's_order": {"agree": 3, "disagree": 0}}, "HISS against HSE06": {"on_each_member's_sign": {"agree": 3, "disagree": 0}, "on_each_pair's_order": {"agree": 3, "disagree": 0}, "mean_difference": 0.193, "mean_absolute_difference_as_percent_of_the_mean_size": 21.8, "mean_absolute_difference_in_changes_between_members_as_percent_of_their_mean_size": 13.3}, "r²SCAN against HSE06": {"on_each_member's_sign": {"agree": 3, "disagree": 0}, "on_each_pair's_order": {"agree": 3, "disagree": 0}, "mean_difference": -0.137, "mean_absolute_difference_as_percent_of_the_mean_size": 15.4, "mean_absolute_difference_in_changes_between_members_as_percent_of_their_mean_size": 10.0}}}, {"quantity": "the reverse barrier, in eV", "methods_and_checks": ["Plane-wave PAW DFT, with waves that fade out about a cutoff of 510 eV and end at 561, the one k-point (¼, ¼, ¼) and 0.01 eV of Gaussian smearing. A learned potential proposed each route, and r²SCAN and HSE06 each relaxed its ends and its elastic band, unless a member's note says otherwise. The other hybrids are single points on HSE06's path, and the other functionals on r²SCAN's. Each member has its own lowest route, so the partner atoms can differ, as well as what the series changes. A route has a start and an end. Each is this route's own local minimum, with the reactants or the products side by side, and their lowest form can lie well under it. A site alone was relaxed once from the clean stack's structure, with no search for lower forms. Against 10 measured activation energies of H₂'s reaction with dangling bonds and of the H's loss, with zero-point terms, HSE06 was 0.35 eV off on average (16% of their size). That missed our marks, but beat predicting no change between like cases. The others' mean misses were: HISS 0.36 eV (17%), r²SCAN 0.39 eV (18%). At the Si and Ge of a channel, its barriers counted from H₂ in the gas were on average 0.33 eV too low (21%), and its energies to free an H atom 0.48 eV too high (18%). Some of the measured barriers count from H₂ dissolved in the oxide, which could move that first error by 0.1 eV (6%) either way. Those are all in Si, SiGe, SiC or SiO₂, and no other material's, passivant's or step's energy was checked. For SiO₂ on Si(001), the HSE06 barrier for holes from Si into amorphous SiO₂, as a mean over its interfaces, is 0.74 eV (17%) under the median of 4 laboratories' measurements. For SiO₂ on Si(001), the HSE06 barrier for electrons from the valence edge of Si into amorphous SiO₂, as a mean over its interfaces, is 0.49 eV (12%) under the median of 2 laboratories' measurements."], "members": [{"member": "H in a bond of the channel, with the charge +1", "note": "The step is Si–H + H in a bond of the channel → bare Si + H₂, in a cell of charge +1. In HSE06 and r²SCAN the end's H₂ is stretched, so it is bound to the site and not free. In HSE06 and r²SCAN an atom over 5 Å away moves by over 0.4 Å between the ends, so the energies may include a change in the stack itself.", "HSE06": 0.45, "HISS": 0.6, "r²SCAN": 0.27}, {"member": "H in a bond of the channel, with the charge −1", "note": "The step is Si–H + H in a bond of the channel → bare Si + H₂, in a cell of charge −1. In HSE06 and r²SCAN H260 starts on Si124 alone, and not midway in a bond. In r²SCAN another route's start, with the reactants placed otherwise, lies 0.19 eV under this one's, so the barrier from there is that much higher.", "HSE06": 0.54, "HISS": 0.65, "r²SCAN": 0.52}, {"member": "a proton on an anion", "note": "The step is Si–H + H on an anion → bare Si + H₂, in a cell of charge +1. In HSE06 and r²SCAN the end's H₂ is stretched, so it is bound to the site and not free. In HSE06 and r²SCAN an atom over 5 Å away moves by over 0.4 Å between the ends, so the energies may include a change in the stack itself. In r²SCAN another route's start, with the reactants placed otherwise, lies 0.44 eV under this one's, so the barrier from there is that much higher.", "HSE06": 0.48, "HISS": 0.57, "r²SCAN": 0.4}], "agreement": {"margin": 0.05, "all methods": {"on_each_member's_sign": {"agree": 3, "disagree": 0}, "on_each_pair's_order": {"agree": 1, "disagree": 0, "too_close_to_tell": 2}}, "HISS against HSE06": {"on_each_member's_sign": {"agree": 3, "disagree": 0}, "on_each_pair's_order": {"agree": 1, "disagree": 0, "too_close_to_tell": 2}, "mean_difference": 0.117, "mean_absolute_difference_as_percent_of_the_mean_size": 23.8, "mean_absolute_difference_in_changes_between_members_as_percent_of_their_mean_size": 66.7}, "r²SCAN against HSE06": {"on_each_member's_sign": {"agree": 3, "disagree": 0}, "on_each_pair's_order": {"agree": 2, "disagree": 0, "too_close_to_tell": 1}, "mean_difference": -0.0933, "mean_absolute_difference_as_percent_of_the_mean_size": 19.0, "mean_absolute_difference_in_changes_between_members_as_percent_of_their_mean_size": 177.8}}}, {"quantity": "the reaction energy, in eV", "methods_and_checks": ["Plane-wave PAW DFT, with waves that fade out about a cutoff of 510 eV and end at 561, the one k-point (¼, ¼, ¼) and 0.01 eV of Gaussian smearing. A learned potential proposed each route, and r²SCAN and HSE06 each relaxed its ends and its elastic band, unless a member's note says otherwise. The other hybrids are single points on HSE06's path, and the other functionals on r²SCAN's. Each member has its own lowest route, so the partner atoms can differ, as well as what the series changes. A route has a start and an end. Each is this route's own local minimum, with the reactants or the products side by side, and their lowest form can lie well under it. A site alone was relaxed once from the clean stack's structure, with no search for lower forms. Against 10 measured activation energies of H₂'s reaction with dangling bonds and of the H's loss, with zero-point terms, HSE06 was 0.35 eV off on average (16% of their size). That missed our marks, but beat predicting no change between like cases. The others' mean misses were: HISS 0.36 eV (17%), r²SCAN 0.39 eV (18%). At the Si and Ge of a channel, its barriers counted from H₂ in the gas were on average 0.33 eV too low (21%), and its energies to free an H atom 0.48 eV too high (18%). Some of the measured barriers count from H₂ dissolved in the oxide, which could move that first error by 0.1 eV (6%) either way. Those are all in Si, SiGe, SiC or SiO₂, and no other material's, passivant's or step's energy was checked. For SiO₂ on Si(001), the HSE06 barrier for holes from Si into amorphous SiO₂, as a mean over its interfaces, is 0.74 eV (17%) under the median of 4 laboratories' measurements. For SiO₂ on Si(001), the HSE06 barrier for electrons from the valence edge of Si into amorphous SiO₂, as a mean over its interfaces, is 0.49 eV (12%) under the median of 2 laboratories' measurements."], "members": [{"member": "H in a bond of the channel, with the charge +1", "note": "The step is Si–H + H in a bond of the channel → bare Si + H₂, in a cell of charge +1. In HSE06 and r²SCAN the end's H₂ is stretched, so it is bound to the site and not free. In HSE06 and r²SCAN an atom over 5 Å away moves by over 0.4 Å between the ends, so the energies may include a change in the stack itself.", "HSE06": 0.84, "HISS": 0.96, "r²SCAN": 0.86}, {"member": "H in a bond of the channel, with the charge −1", "note": "The step is Si–H + H in a bond of the channel → bare Si + H₂, in a cell of charge −1. In HSE06 and r²SCAN H260 starts on Si124 alone, and not midway in a bond. In r²SCAN another route's start, with the reactants placed otherwise, lies 0.19 eV under this one's, so the barrier from there is that much higher.", "HSE06": -0.15, "HISS": -0.11, "r²SCAN": -0.21}, {"member": "a proton on an anion", "note": "The step is Si–H + H on an anion → bare Si + H₂, in a cell of charge +1. In HSE06 and r²SCAN the end's H₂ is stretched, so it is bound to the site and not free. In HSE06 and r²SCAN an atom over 5 Å away moves by over 0.4 Å between the ends, so the energies may include a change in the stack itself. In r²SCAN another route's start, with the reactants placed otherwise, lies 0.44 eV under this one's, so the barrier from there is that much higher.", "HSE06": 0.5, "HISS": 0.57, "r²SCAN": 0.41}], "agreement": {"margin": 0.05, "all methods": {"on_each_member's_sign": {"agree": 3, "disagree": 0}, "on_each_pair's_order": {"agree": 3, "disagree": 0}}, "HISS against HSE06": {"on_each_member's_sign": {"agree": 3, "disagree": 0}, "on_each_pair's_order": {"agree": 3, "disagree": 0}, "mean_difference": 0.0767, "mean_absolute_difference_as_percent_of_the_mean_size": 15.4, "mean_absolute_difference_in_changes_between_members_as_percent_of_their_mean_size": 8.1}, "r²SCAN against HSE06": {"on_each_member's_sign": {"agree": 3, "disagree": 0}, "on_each_pair's_order": {"agree": 3, "disagree": 0}, "mean_difference": -0.0433, "mean_absolute_difference_as_percent_of_the_mean_size": 11.4, "mean_absolute_difference_in_changes_between_members_as_percent_of_their_mean_size": 11.1}}}]}